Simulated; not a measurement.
{"formula": "FeSi2", "space_group": "P4/mmm", "property": "surface energy and work function", "of": {"face": "(1 0 0)", "termination": "half a plane of Si, with Fe at 1.34 Å beneath it as cut"}, "method": {"name": "r²SCAN on a slab", "program": "dft", "known_error": "In our r²SCAN tests, work functions were 0.2 eV too low on average and up to 0.7 (37 faces of 16 crystals), and five elements' mean surface energies within 21% of measurement; compounds' are untested."}, "notes": ["The surface stress is rough: in our test on one face of a metal, it went from 0.8 to 1.9 N/m with the mesh and the thickness.", "The cut leaves half of one plane on each side, and a face that ends in a whole plane can have very different values.", "The slab is bare and stoichiometric. A learned potential (PET-OMat) chose its cut and starting positions, from which r²SCAN relaxed it. A reconstruction may have been missed, and no other thickness was tried.", "The remaining notes are on the crystal's structure and ground state.", "A real form can lie above another if it is made at high pressure or temperature. DFT can also misrank two forms, as r²SCAN puts rutile above anatase, and hcp Co above bcc.", "r²SCAN puts the magnetic metals Cr, Fe and Co too low in energy beside many of their compounds, so one that has been made can seem unstable, most of all where that element is among its competing phases."], "caution": "Some of these results are doubtful; see the notes after them.", "structure": {"cell": {"a": 2.684, "c": 5.102}, "sites": [["Fe", "1a", 0, 0, 0], ["Si", "2h", 0.5, 0.5, 0.2708]], "relaxed_in": "r²SCAN", "starting_structure": "a calculated one from the Materials Project", "slab": {"atoms": 24, "thickness_A": 10.7, "surface_cell": {"a": 2.68, "b": 10.2, "gamma": 90.0}}}, "values": {"surface_energy_J_per_m2": 1.94, "work_function_eV": 4.46, "tensile_surface_stress_averaged_over_directions_N_per_m": 1.2, "outer_atoms_move_out_from_slab_middle_A": {"Si": -0.06}}, "measured": ["Measured on FeSi2 (Cmce): work function 4.7 eV (film, ultraviolet photoelectron spectroscopy)."], "ground_state": {"method": "r²SCAN", "program": "dft", "energy_above_hull_meV_per_atom": 71, "magnetic_order": "ferromagnetic", "kind_of_order_is_decided_in_this_method": false}, "notes_on_the_results": {"notes": ["The slab loses the crystal's weak moments, of up to 0.18 μB, so its energy is counted from the crystal without them. A run can lose moments even where they would lower its energy, so a slab with moments may be lower.", "The cut breaks 29.2 Fe–Si (2.35 Å), 21.9 Si–Si (2.68 to 2.76 Å) and 7.3 Fe–Fe (2.68 Å) bonds per nm², for the two new faces together.", "The remaining notes are on the crystal's structure and ground state.", "The crystal lies 71 meV per atom above another structure of this formula, a measured one (COD 2106045) in space group Cmce.", "The magnetic order is undecided, since the lowest states are too close to rank with confidence. DFT often gives a metal weak moments that the real one lacks, so this one's may not be real."]}, "run_times": {"this_property": ["The learned potential PET-OMat, first guess at the structure, which DFT may not use (3 atoms): 9 s on 4 vCPUs (AMD EPYC).", "The learned potential PET-OMat, screening and relaxations of candidate slabs, 3 runs (at most 96 atoms): from 26 s (1 face) to 1.8 min (13 faces) on 16 vCPUs (AMD EPYC), summing to 2.9 min.", "r²SCAN relaxation in a fixed cell, 6 runs (spin-polarised, cell with vacuum): from 10 s (9 atoms, 196 k-points, 5 steps) to 69 s (24 atoms, 56 k-points, 5 steps) on 16 vCPUs (AMD EPYC), summing to 3.2 min.", "r²SCAN single point, 3 runs: from 10 s (15 atoms, 210 k-points, cell with vacuum) to 22 s (24 atoms, 126 k-points, cell with vacuum) on 16 vCPUs (AMD EPYC), summing to 46 s.", "r²SCAN single point, 6 runs: from 8 s (3 atoms, 5,733 k-points) to 30 s (3 atoms, 5,880 k-points, spin-polarised) on 4 vCPUs (AMD EPYC), summing to 98 s.", "Together these used 1.9 vCPU-hours.", "These runs were for 3 cuts of its faces together."]}}